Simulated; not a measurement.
{"formula": "BaMgAlGe2", "space_group": "I-4m2", "property": "optical response and colour of a metal", "method": {"name": "r²SCAN", "program": "dft", "known_error": "In our tests on 21 metals, its reflectance near 633 nm missed the measured one by 4 percentage points in the median, but by 19 to 28 in copper, TiN and AuAl₂, and in an earlier test by 38 in VN."}, "notes": ["The spectrum is that of independent particles, without local fields or spin–orbit coupling. The free electrons' damping isn't calculated, but taken as 0.1 eV. The transitions between bands are smeared by 0.1 eV, and their lifetimes, which would smooth peaks and dips, are left out.", "A reflectance is a flat surface's at normal incidence, and the colour is that of its mirror reflection in daylight. They and ε are means over polarisations. The film is free-standing and has that mean ε, and the sunlight is AM1.5G. The sphere is far smaller than the wavelength, and a value for a range is a mean over photon energy.", "The lowest plasmon is taken as the first energy at which ε₁ rises through zero with an ε₂ under 2, or under 5 if that zero is sharp. The strongest peak of energy loss can lie far higher. Over 8 eV ε₁ often grazes zero, so the plasmon can be many eV wide, and another zero could have counted. Its energy hasn't been tested against measurement."], "structure": {"cell": {"a": 4.42, "c": 12.285}, "sites": [["Ba", "2a", 0, 0, 0], ["Mg", "2c", 0, 0.5, 0.25], ["Al", "2d", 0, 0.5, 0.75], ["Ge", "4e", 0, 0, 0.3755]], "relaxed_in": "r²SCAN", "starting_structure": "a calculated one from the Alexandria database"}, "values": {"unscreened_plasma_energy_of_free_electrons_eV": 3.74, "least_unscreened_plasma_energy_over_polarisations_eV": 2.97, "polarisation_of_plasmon_and_onset": "along c", "lowest_plasmon_eV": 12.29, "interband_onset_eV": null, "reflectance_percent": {"450 nm": 54, "550 nm": 49, "633 nm": 45, "650 nm": 44}, "permittivity_at_633_nm": {"ε1": 12, "ε2": 16}, "interband_ε2": {"0.5 eV": 17, "0.75 eV": 13, "1 eV": 10, "1.25 eV": 11, "1.5 eV": 13, "2 eV": 16, "3 eV": 19, "5 eV": 8.1}, "colour_CIELAB": {"L*": 75, "a*": -1, "b*": -5, "C*": 5}, "sunlight_absorbed_by_an_opaque_piece_percent": 52, "daylight_through_a_10_nm_film_percent": 23, "width_of_hyperbolic_range_eV": 0.0, "absorption_of_a_small_sphere_in_water_um2_per_um3": {"400 to 700 nm": 9.4, "700 to 1350 nm": 5.5}, "mean_interband_ε2_from_800_to_2500_nm": 12}, "ground_state": {"method": "r²SCAN", "program": "dft", "energy_above_hull_meV_per_atom": 37, "magnetic_order": "none"}, "notes_on_the_results": {"notes": ["The free electrons' plasma energy is 3.74 eV (3.0 across c and 4.9 along c). The plasmon is given for light polarised along c, where the crystal conducts best. That polarisation's ε₁ first rises through zero at 1.06 eV, but with an ε₂ of 19 that is too damped to count as a plasmon. The lowest zero that is sharp, or has little loss, is the plasmon at 12.29 eV.", "Up to 8 eV, the mean ε₂ of the transitions between bands has a local peak of 21 at 2.9 eV. For light polarised along c, the ε₂ of the transitions between bands is already over 1 at 0.3 eV, the lowest energy that is looked at, so no onset is given. A clear window, in which it stays under 1 just above the plasmon, is looked for only where the plasmon lies under 5 eV.", "At 633 nm, by axis, ε is 14 + 10i across c and 7.2 + 27i along c. Depending on the polarisation, it reflects 40% across c and 55% along c, a contrast of 15 points.", "Between 0.5 and 5 eV, a small sphere of it in water absorbs with its most prominent peak at 0.88 eV, where its cross-section for each volume is 7.3 μm² per μm³ and ε is 0.51 + 8.8i for the polarisation that absorbs most. By 5 eV that cross-section has risen further, to 61. The sphere's plasmon needs ε₁ near −3.5 and a small ε₂.", "From 2.21 eV to 3.61 eV, ε₁ is negative for one polarisation and positive for another, and that is the widest of several such stretches. But to count as hyperbolic it has to be larger in size than ε₂ in both, and no such range is 0.05 eV wide. Within that stretch it comes nearest at 2.72 eV, where ε is 13 + 19i across c and −10 + 17i along c."]}, "run_times": {"this_property": ["r²SCAN single point with independent-particle optics (5 atoms, 512 k-points, 66 bands, k·p interpolation between the k-points): 38 s on 4 vCPUs (AMD EPYC)."]}}